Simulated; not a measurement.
{"formula": "CaAu5Zn2", "space_group": "Immm", "property": "relaxed structure and formation energy", "method": {"name": "r²SCAN", "program": "dft", "known_error": "On alloys and other crystals with few anions or none in our tests, it missed measured formation enthalpies by 0.05 eV per atom and volumes by 1.5% on average. Its competing phases and elements may have used any of our builds. Put on one zero, their energies agreed within 0.13 meV per atom in nine of ten, but about one magnetic run in fifty ended in another state."}, "notes": ["A learned potential took the relaxation's first steps, and DFT finished it. No distortion of lower symmetry was looked for, except any that an order of spins or orbitals brings, so the crystal may be unstable against one.", "The values with spin–orbit coupling rest on a further run, with no atom moved. All the others leave it out.", "The hull is built from a list of measured and predicted phases of these elements, in the same method. Most of those were relaxed by a learned potential and then loosely by DFT, which in a few left the potential's cell as it was.", "In our tests the cohesive energies of 22 transition metals missed by 0.4 eV per atom on average, and a compound carries its elements' errors in proportion.", "The states at the Fermi level are averaged over about 0.1 eV.", "A label such as Au1 counts that element's sites, in the structure's order.", "The formation energy is relative to fcc Ca, fcc Au and hcp Zn.", "Our list of phases has no other structure of this formula, so none was compared."], "structure": {"cell": {"a": 3.977, "b": 7.272, "c": 10.691}, "sites": [["Ca", "2a", 0, 0, 0], ["Au", "2d", 0.5, 0, 0.5], ["Au", "8l", 0, 0.2069, 0.3636], ["Zn", "4j", 0.5, 0, 0.2564]], "relaxed_in": "r²SCAN", "before_relaxation": {"source": "a calculated one from the Alexandria database", "space_group": "Immm", "cell": {"a": 3.973, "b": 7.294, "c": 11.041}, "sites": [["Ca", "2a", 0, 0, 0], ["Au", "2d", 0.5, 0, 0.5], ["Au", "8l", 0, 0.2099, 0.3659], ["Zn", "4j", 0.5, 0, 0.259]]}}, "values": {"formation_energy_eV_per_atom": -0.355, "energy_above_hull_meV_per_atom": 100, "cohesive_energy_eV_per_atom": 3.12, "band_gap_eV": 0.0, "states_at_fermi_level_per_eV_per_atom": 0.32, "unenhanced_sommerfeld_coefficient_mJ_per_K2_per_mol_of_atoms": 0.76, "density_g_per_cm3": 12.41, "volume_Å3_per_atom": 19.32, "magnetic_order": "none", "formation_energy_with_spin_orbit_eV_per_atom": -0.356, "band_gap_with_spin_orbit_eV": 0.0, "states_at_fermi_level_with_spin_orbit_per_eV_per_atom": 0.35, "dimensions_of_bonding": 3, "is_polar": false, "nearest_neighbours_Å": {"Au–Zn": 2.49, "Ca–Au": 3.26}, "neighbours": {"Ca": "10 Au (8 at 3.26 and 2 at 3.64 Å) and 4 Zn at 3.39 Å", "Au1": "2 Zn at 2.60 Å (180° apart), 8 Au at 2.89 Å and 2 Ca at 3.64 Å", "Au2": "3 Zn (1 at 2.49 and 2 at 2.74 Å), 6 Au at 2.89 to 3.20 Å and 2 Ca at 3.26 Å", "Zn": "7 Au (2 at 2.49, 1 at 2.60 and 4 at 2.74 Å) and 2 Ca at 3.39 Å"}, "shortest_distances_of_other_pairs_Å": {"Ca–Ca": 3.98, "Zn–Zn": 3.98}, "lowest_mixture_of_other_formulas": [{"formula": "Ca2Au9Zn3", "space_group": "C2/c", "share_of_atoms": 0.583, "formation_energy_eV_per_atom": -0.488, "structure_is_from": "Alexandria"}, {"formula": "CaAu8Zn4", "space_group": "I4/mmm", "share_of_atoms": 0.271, "formation_energy_eV_per_atom": -0.363, "structure_is_from": "OQMD"}, {"formula": "CaAu4Zn2", "space_group": "I4/mmm", "share_of_atoms": 0.146, "formation_energy_eV_per_atom": -0.497, "structure_is_by_analogy": true}], "energy_above_that_mixture_meV_per_atom": 100}, "notes_on_the_results": {"notes": ["No lower state came from starting with parallel spins."]}, "run_times": {"relaxation_and_ground_state": ["The learned potential PET-MAD, first guess at the structure, which DFT may not use (8 atoms): 13 s on 4 vCPUs (Intel Xeon).", "r²SCAN single point, 5 runs (8 atoms): from 17 s (72 k-points, spin-polarised) to 38 s (288 k-points, spin-polarised, light settings) on 4 vCPUs (Intel Xeon), summing to 2.1 min.", "r²SCAN relaxation, 2 runs (8 atoms): 14 s (540 k-points, 6 steps) and 25 s (288 k-points, 9 steps) on 16 vCPUs.", "r²SCAN single point with band energies (8 atoms, 288 k-points, bands at 233 k-points): 25 s on 16 vCPUs (Intel Xeon).", "r²SCAN single point with density of states (8 atoms, 135 k-points, 1,080-point k-mesh for the density of states): 48 s on 4 vCPUs (Intel Xeon).", "r²SCAN+SOC single point with density of states (8 atoms, 135 k-points, 1,080-point k-mesh for the density of states): 24 s on 16 vCPUs (AMD EPYC).", "Together these used 36 vCPU-minutes."]}}